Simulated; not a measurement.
{"formula": "SiP", "space_group": "Cmc2_1", "property": "Seebeck coefficient against doping and temperature", "of": {"carriers": "holes"}, "method": {"name": "Boltzmann equation at a constant relaxation time, on r²SCAN's bands with spin–orbit coupling and without rVV10", "program": "The DFT code and BoltzTraP2 26.3.1", "known_error": "In our only tests with gaps over 1 eV in r²SCAN, on three oxides and TiCoSb, whose gaps reach 2.2 eV, it fell short of all 14 measured coefficients, typically by a third. Our checks add no k-points between the lines that a note describes, so a value can occasionally be off by several times what they show, above all where many bands cross near an edge, as in a supercell."}, "notes": ["Each mass is that of one parabolic band with as many holes and the same conductivity or Seebeck coefficient.", "The values without an axis are for grains of all orientations side by side.", "While one sign of carrier conducts, the coefficient depends on how the relaxation time changes with energy, and not on its length. The second set of values has scattering in proportion to the density of states, which in doped crystals missed measurements by more, nearly always falling short, and sometimes had the wrong sign.", "The highest power factor is sought among the dopings of 10¹⁷ to 10²¹ per cm³ that give the coefficient the carriers' own sign, and leave the Fermi level within 0.5 eV of the gap.", "Doping only moves the Fermi level in the static crystal's bands, which is crude at 10²¹ per cm³. Phonon drag and polarons are left out, and whether the crystal can be so doped or so heated isn't calculated.", "The remaining notes are on the crystal's structure and ground state.", "The gap in r²SCAN+rVV10 is typically 20 to 30% too narrow, by our tests."], "structure": {"cell": {"a": 3.518, "b": 20.508, "c": 13.829}, "sites": [["Si", "4a", 0, 0.0599, 0], ["Si", "4a", 0, 0.1707, 0.0416], ["Si", "4a", 0, 0.202, 0.6129], ["Si", "4a", 0, 0.205, 0.4438], ["Si", "4a", 0, 0.4326, 0.9288], ["Si", "4a", 0, 0.4356, 0.0981], ["P", "4a", 0, 0.0004, 0.6401], ["P", "4a", 0, 0.1138, 0.3521], ["P", "4a", 0, 0.2311, 0.9018], ["P", "4a", 0, 0.3106, 0.6423], ["P", "4a", 0, 0.3444, 0.1897], ["P", "4a", 0, 0.4589, 0.3993]], "relaxed_in": "r²SCAN+rVV10", "starting_structure": "a measured one from the Crystallography Open Database"}, "values": {"net_doping_per_cm3": [1e+18, 1e+19, 1e+20, 1e+21], "seebeck_coefficient_microvolt_per_K": {"300 K": [544, 347, 163, 54], "600 K": [640, 442, 250, 89], "900 K": [684, 491, 296, 112]}, "seebeck_coefficient_with_scattering_by_density_of_states_microvolt_per_K": {"300 K": [492, 296, 114, 60], "600 K": [592, 395, 207, 91], "900 K": [655, 461, 269, 114]}, "seebeck_coefficient_by_axis_microvolt_per_K": {"a": {"300 K": [558, 362, 186, 61], "600 K": [668, 470, 277, 101], "900 K": [707, 516, 320, 128]}, "b": {"300 K": [521, 323, 129, 86], "600 K": [605, 408, 217, 129], "900 K": [668, 483, 292, 146]}, "c": {"300 K": [545, 348, 163, 44], "600 K": [633, 435, 242, 70], "900 K": [673, 476, 279, 86]}}, "conductivity_over_relaxation_time_1e18_per_ohm_m_s": {"300 K": [0.025, 0.24, 2.2, 15], "600 K": [0.02, 0.2, 1.9, 16], "900 K": [0.018, 0.18, 1.7, 15]}, "conductivity_over_relaxation_time_by_axis_1e18_per_ohm_m_s": {"a": {"300 K": [0.019, 0.19, 1.8, 19], "600 K": [0.019, 0.19, 1.9, 19], "900 K": [0.019, 0.19, 1.9, 20]}, "b": {"300 K": [0.014, 0.14, 1.2, 3.5], "600 K": [0.0088, 0.087, 0.78, 5.1], "900 K": [0.0071, 0.07, 0.67, 6.0]}, "c": {"300 K": [0.04, 0.4, 3.7, 24], "600 K": [0.031, 0.31, 3.0, 22], "900 K": [0.027, 0.27, 2.6, 21]}}, "undoped_seebeck_coefficient_microvolt_per_K": {"600 K": -663, "900 K": -475}, "undoped_seebeck_coefficient_with_scattering_by_density_of_states_microvolt_per_K": {"600 K": -541, "900 K": -298}, "undoped_seebeck_coefficient_by_axis_microvolt_per_K": {"a": {"600 K": -886, "900 K": -630}, "b": {"600 K": -1075, "900 K": -770}, "c": {"600 K": 305, "900 K": 292}}, "undoped_conductivity_over_relaxation_time_1e18_per_ohm_m_s": {"600 K": 1e-05, "900 K": 0.0019}, "undoped_conductivity_over_relaxation_time_by_axis_1e18_per_ohm_m_s": {"a": {"600 K": 1.3e-05, "900 K": 0.0028}, "b": {"600 K": 9.9e-06, "900 K": 0.0017}, "c": {"600 K": 7.3e-06, "900 K": 0.0012}}, "undoped_carriers_of_each_sign_per_cm3": {"600 K": 140000000000000.0, "900 K": 3e+16}, "fermi_level_below_the_valence_band_top_eV": {"300 K": [-0.1, -0.04, 0.03, 0.19], "600 K": [-0.26, -0.14, -0.02, 0.18], "900 K": [-0.44, -0.27, -0.08, 0.17]}, "conductivity_mass_in_electron_masses": {"300 K": [1.1, 1.2, 1.3, 1.8], "600 K": [1.4, 1.4, 1.5, 1.8], "900 K": [1.6, 1.6, 1.6, 1.8]}, "seebeck_mass_in_electron_masses": {"300 K": [1.5, 1.5, 1.5, 1.8], "600 K": [1.6, 1.6, 1.6, 1.6], "900 K": [1.5, 1.5, 1.5, 1.4]}, "highest_power_factor_over_relaxation_time_1e10_W_per_m_K2_s": {"300 K": 6.0, "600 K": 15, "900 K": 22}, "doping_at_that_power_factor_per_cm3": {"300 K": 1e+20, "600 K": 4e+20, "900 K": 5e+20}, "seebeck_coefficient_at_that_power_factor_microvolt_per_K": {"300 K": 152, "600 K": 148, "900 K": 166}, "gap_of_these_bands_eV": 1.44}, "ground_state": {"method": "r²SCAN+rVV10", "program": "dft", "energy_above_hull_meV_per_atom": 0, "magnetic_order": "none"}, "notes_on_the_results": {"notes": ["The bands have a gap of 1.44 eV, against a gap of 1.44 eV without spin–orbit coupling.", "The sums count the calculated bands' states within 1.2 eV of the band edges, with BoltzTraP2's limit on the Fermi function's argument (fd._FD_XMAX) set to 60. For the second set, our script finds the mean squared velocity at each energy in bins of 0.005 meV, on up to eight randomly shifted k-meshes.", "BoltzTraP2 interpolated the bands from 602 k-points that symmetry leaves distinct, and misses further points near the edges by about 1 meV. The crystal's lattice planes lie up to 13.8 Å apart, so each k-point near a band edge was put on a line of 12 across the zone, at right angles to those planes. As a check, the sums were repeated with lines of half as many, and with a Fourier series that is smoother from one line to the next, each time with other random shifts. That changes the given tables of Seebeck coefficients and conductivities by 5% or less, with a coefficient's size taken as at least 86 μV/K and at most 500.", "The undoped values hang on the gap, and the coefficient above all on the assumption that electrons and holes have the same relaxation time. At 600 and 900 K they hold only for a perfect crystal, since a real one's defects can outnumber so few carriers. At 300 K so few carriers cross the gap that they aren't given."]}, "run_times": {"this_property": ["r²SCAN single point (24 atoms, 20 k-points): 20 s on 4 vCPUs (AMD EPYC).", "r²SCAN single point (24 atoms, 135 k-points): 18 s on 16 vCPUs (AMD EPYC).", "r²SCAN single point with band energies, 3 runs (24 atoms, 20 k-points): from 9 s (bands at 15 k-points) to 26 s (bands at 67 k-points) on 16 vCPUs (AMD EPYC), summing to 50 s.", "r²SCAN+SOC single point with band energies, 5 runs (24 atoms, 20 k-points): from 45 s (bands at 32 k-points) to 4.8 min (bands at 147 k-points) on 16 vCPUs, summing to 15 min.", "BoltzTraP2, band interpolation and Boltzmann transport, 3 runs (24 atoms, 36 bands): from 24 s (602 irreducible k-points) to 36 s (500 irreducible k-points) on 4 vCPUs (AMD EPYC), summing to 96 s.", "Together these used 4.4 vCPU-hours."]}}